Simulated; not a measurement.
{"formula": "LaCo2Zn9", "space_group": "I4_1/amd", "property": "relaxed structure and formation energy", "method": {"name": "r²SCAN", "program": "dft", "known_error": "On magnetic metals in our tests, it missed measured formation enthalpies by 0.08 eV per atom and volumes by 2% on average. Its competing phases and elements may have used any of our builds. Put on one zero, their energies agreed within 0.13 meV per atom in nine of ten, but about one magnetic run in fifty ended in another state."}, "notes": ["A learned potential took the relaxation's first steps, and DFT finished it. No distortion of lower symmetry was looked for, except any that an order of spins or orbitals brings, so the crystal may be unstable against one.", "The hull is built from a list of measured and predicted phases of these elements, in the same method. Most of those were relaxed by a learned potential and then loosely by DFT, which in a few left the potential's cell as it was.", "In our tests the cohesive energies of 22 transition metals missed by 0.4 eV per atom on average, and a compound carries its elements' errors in proportion.", "The states at the Fermi level are averaged over about 0.1 eV.", "A label such as Zn1 counts that element's sites, in the structure's order.", "The formation energy is relative to double hcp La, ferromagnetic fcc Co (lower in r²SCAN than its usual form) and hcp Zn.", "Our list of phases has no other structure of this formula, so none was compared.", "r²SCAN puts the magnetic metals Cr, Fe and Co too low in energy beside many of their compounds, so one that has been made can seem unstable, most of all where that element is among its competing phases. In our tests, the formation energies of CoSb, Co₂P, Zr₂Co, HfCo₂, FeGe, FeSi and Cr₃Si lay about 0.1 to 0.2 eV per atom above measured ones, but those of Pt's alloys with Cr or Fe (CrPt₃, FePt, FePt₃ and Fe₃Pt) lay about as far below.", "r²SCAN can give a metal moments that are too large, or that the real one lacks, and can choose the wrong order."], "structure": {"origin_choice": 2, "cell": {"a": 10.426, "c": 6.72}, "sites": [["La", "4a", 0, 0.75, 0.125], ["Co", "8d", 0, 0, 0.5], ["Zn", "4b", 0, 0.25, 0.375], ["Zn", "32i", 0.1227, 0.0444, 0.1904]], "relaxed_in": "r²SCAN", "before_relaxation": {"source": "a calculated one from the Alexandria database", "space_group": "I4_1/amd", "origin_choice": 2, "cell": {"a": 10.441, "c": 6.837}, "sites": [["La", "4a", 0, 0.75, 0.125], ["Co", "8d", 0, 0, 0.5], ["Zn", "4b", 0, 0.25, 0.375], ["Zn", "32i", 0.1224, 0.0458, 0.1915]]}}, "values": {"formation_energy_eV_per_atom": -0.2, "energy_above_hull_meV_per_atom": 42, "cohesive_energy_eV_per_atom": 2.42, "band_gap_eV": 0.0, "states_at_fermi_level_per_eV_per_atom": 0.44, "unenhanced_sommerfeld_coefficient_mJ_per_K2_per_mol_of_atoms": 1.05, "density_g_per_cm3": 7.69, "volume_Å3_per_atom": 15.22, "magnetic_order": "antiferromagnetic", "kind_of_order_is_decided_in_this_method": true, "net_moment_μB_per_formula_unit": 0.0, "dimensions_of_bonding": 3, "is_polar": false, "nearest_neighbours_Å": {"Co–Zn": 2.49, "La–Zn": 3.27}, "neighbours": {"La": "18 Zn (8 at 3.27, 8 at 3.35 and 2 at 3.36 Å) and 4 Co at 3.63 Å", "Co": "10 Zn (4 at 2.49, 4 at 2.55 and 2 at 2.74 Å) and 2 La at 3.63 Å", "Zn1": "4 Co at 2.74 Å, 8 Zn at 2.79 Å and 2 La at 3.36 Å", "Zn2": "2 Co at 2.49 and 2.55 Å, 8 Zn at 2.56 to 2.79 Å and 2 La at 3.27 and 3.35 Å"}, "lowest_mixture_of_other_formulas": [{"formula": "La2Zn17", "space_group": "R-3m", "share_of_atoms": 0.633, "formation_energy_eV_per_atom": -0.298, "structure_is_from": "the Materials Project"}, {"formula": "LaZn11", "space_group": "I4_1/amd", "share_of_atoms": 0.2, "formation_energy_eV_per_atom": -0.268, "structure_is_from": "the Materials Project"}, {"formula": "Co", "share_of_atoms": 0.167}], "energy_above_that_mixture_meV_per_atom": 42}, "notes_on_the_results": {"notes": ["The relaxed crystal is itself among the listed phases, one from Alexandria."]}, "run_times": {"relaxation_and_ground_state": ["The learned potential PET-OMat, first guess at the structure, which DFT may not use (24 atoms): 12 s on 4 vCPUs (AMD EPYC).", "r²SCAN single point, 2 runs (24 atoms): 17 s (96 k-points, light settings) and 46 s (32 k-points, spin-polarised) on 4 vCPUs (Intel Xeon).", "r²SCAN single point, 13 runs (spin-polarised): from 16 s (24 atoms, 96 k-points, light settings) to 1.9 min (48 atoms, 108 k-points, light settings) on 16 vCPUs, summing to 11 min.", "r²SCAN relaxation, 2 runs (24 atoms, 108 k-points, spin-polarised): 42 s (5 steps) and 52 s (4 steps) on 16 vCPUs (Intel Xeon).", "r²SCAN single point with band energies (24 atoms, 256 k-points, bands at 133 k-points, spin-polarised): 1.9 min on 16 vCPUs (Intel Xeon).", "Together these used 4.0 vCPU-hours."]}}